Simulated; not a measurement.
{"formula": "Ba3Ag4Al4", "space_group": "I-43m", "property": "plasma frequency and Fermi velocity", "method": {"name": "r²SCAN", "program": "The DFT code and BoltzTraP2 26.3.1", "known_error": "In our tests on 28 metals, its plasma frequencies missed the measured ones by 13% in the median and were mostly too high, most of all in the magnets Fe and FeSn, at 1.7 and 2.6 times the measured."}, "notes": ["BoltzTraP2 interpolated the bands from 455 irreducible k-points. The sums over the Fermi surface are at 300 K, without spin–orbit coupling. The plasma frequency is Drude's, unscreened. All electrons are taken to have one mean free path λ, which isn't calculated. Correlations that make electrons heavier are left out.", "These are the figures of the magnetic order that is given, and can change much with that order."], "caution": "The crystal's structure or ground state is in some doubt; see the notes after the results.", "structure": {"cell": {"a": 8.318}, "sites": [["Ba", "6b", 0, 0.5, 0.5], ["Ag", "8c", 0.1923, 0.1923, 0.1923], ["Al", "8c", 0.3757, 0.3757, 0.3757]], "relaxed_in": "r²SCAN", "starting_structure": "a calculated one from the Alexandria database"}, "values": {"plasma_frequency_eV": 2.36, "rms_fermi_velocity_1e5_m_per_s": 2.42, "resistivity_times_mean_free_path_1e-16_ohm_m2": 25.8, "spin_polarisation_of_current_percent": 17}, "ground_state": {"method": "r²SCAN", "program": "dft", "energy_above_hull_meV_per_atom": 60, "magnetic_order": "ferromagnetic", "kind_of_order_is_decided_in_this_method": false}, "notes_on_the_results": {"notes": ["The mean plasma frequency is 1.81 eV for the majority spin and 1.52 eV for the minority spin, which add in squares. In these sums the two spins have 0.39 and 0.57 states per eV and atom, with root-mean-square velocities of 2.91 and 2.01 × 10⁵ m/s. With one relaxation time, the current's spin polarisation is 17%, in favour of the majority spin.", "The remaining notes are on the crystal's structure and ground state.", "Another structure of this formula, one built by analogy with a form of Ba₃Pt₄Al₄, in space group Cmcm, lies 46 meV per atom below the crystal.", "DFT often gives a metal weak moments that the real one lacks, so this one's may not be real."]}, "run_times": {"this_property": ["r²SCAN single point with band energies, 9 runs (11 atoms, 7×7×7 k-mesh, spin-polarised): from 13 s (bands at 35 k-points) to 3.0 min (bands at 320 k-points) on 16 vCPUs, summing to 7.5 min.", "BoltzTraP2, band interpolation and Boltzmann transport, 5 runs (11 atoms, 12 bands): from 6 s (20 irreducible k-points) to 9 s (455 irreducible k-points) on 4 vCPUs (Intel Xeon), summing to 36 s.", "Together these used 2.0 vCPU-hours."]}}